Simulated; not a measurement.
{"defect": "interstitial O", "place": "1.4 Å into the amorphous Al₂O₃ from interface 2, amorphous In₃GaZn₂O₈ over amorphous Al₂O₃", "stack": "amorphous Al₂O₃ on amorphous In₃GaZn₂O₈", "series": ["interstitial O in a stack of amorphous Al₂O₃ on amorphous In₃GaZn₂O₈, by its depth at interface 2, amorphous In₃GaZn₂O₈ over amorphous Al₂O₃"], "model": "The clean cell has 270 atoms and is 11.0 × 11.0 Å in the plane. It repeats 15 Å of amorphous In₃GaZn₂O₈ and 12 Å of amorphous Al₂O₃, with no vacuum. The periodic stack has 15 Å of amorphous In₃GaZn₂O₈ and 12 Å of amorphous Al₂O₃, with two abrupt interfaces and no hydrogen. Both glasses were melted and quenched together, with walls to keep their cations from mixing, on the learned potential NEP89, and then annealed on the learned potential PET-MAD, while a restraint kept the layers from polarising along the normal. This one was chosen from 8 that r²SCAN relaxed, by their energies, gaps, built-in fields and odd coordinations. It was quenched as InGaZnO₄, and In then replaced half of the Ga, evenly in depth and on the sites with more neighbours. r²SCAN aged it by keeping whichever of 882 local disturbances lowered it, and relaxed its atoms and its period at a fixed area. The glass rearranged on that replacement, with atoms moving by up to 2.1 Å, so a site may have other neighbours than in the InGaZnO₄ stack. It is one model of many possible local structures.", "method": "Plane-wave PAW DFT in our DFT code, with waves that fade out about a cutoff of 510 eV and end at 561, the one k-point (¼, ¼, ¼) and 0.01 eV of Gaussian smearing. The meta-GGA r²SCAN and the screened hybrid HSE06 each relaxed all the atoms, at a fixed lattice. The learned potential PET-MAD, which knows no charge, relaxed 76 starts near this site and proposed 32 forms. Rough neutral single points, and then the relaxed states' orbitals, suggested which charges could be stable with the Fermi level between about -0.4 and 3.9 eV on HSE06's scale below. No charge past ±4 was tried, nor past ±2 in a cell that differs from the clean one only by an O atom or an added H. r²SCAN relaxed the likeliest forms, and some that were built by rule, with the charge +2, +1, 0, −1 or −2. In each charge that it held, it also relaxed any new form among the lowest two that another learned potential found from those forms and 32 or more distortions. That search had two rounds, whose starts and forms are counted together, repeats included. The second had more and other distortions, and handed up to twice as many forms to r²SCAN. HSE06 relaxed the lowest of them and further starts, with the charge +2, +1, 0, −1 or −2. Each charge's lowest state was then solved again, in every functional, with a free spin and a search for lower electronic states. A charge counts only if it stays at the defect. Its periodic images are removed by this study's own solution of Komsa and Pasquarello's model, with a Gaussian charge and a fitted dipole between layers of calculated permittivity, lined up at the far atoms. As a check, HSE06 relaxed each state again in a cell of twice the area, without that search. A layer's band edges are calculated apart, in the same functional on a k-mesh, and lined up by the potential at its inner atoms. They are the bulk material's, and lack a thin layer's confinement, though a monolayer's are those of the lone sheet. A crystal's have r²SCAN's shift from spin–orbit coupling, which nothing else has, and a glass's lie in the tails of its bands. No energy has vibrations or temperature.", "known_errors": "Against 10 measured levels of dangling bonds at Si and SiC under SiO₂, HSE06 was 0.58 eV off on average (28% of the gap). That failed our check, as it did no better between like cases than predicting no change. On Si its +1/0 levels were on average 0.31 eV too low (28%), and its 0/−1 levels 0.13 eV too high (12%). On SiC those of a C adatom over a second-layer C, which may not be the measured centre, were 2.01 eV too high (62%). Against 46 measured levels of main-group defects in bulk crystals, placed in the middle of such stacks' channels, HSE06 gave a value for 43, and was 0.13 eV off on average (7% of the gap). That missed our marks, but beat predicting no change between like cases. Against 24 measured levels of transition metals placed likewise, HSE06 was 0.18 eV off on average (13% of the gap). That passed our check. Against 9 measured levels in insulators, which are less surely assigned, HSE06 gave a value for 7, and was 0.54 eV off on average (8% of the insulator's calculated gap), mostly too low. That missed our marks, but beat predicting no change between like cases. Against 36 measured valence offsets at insulators, HSE06 was 0.73 eV off on average (36% of their size), mostly too low. That missed our marks, but beat predicting no change between like cases. HSE06's isotropic hyperfine couplings were a median of 22% from 9 measured ones. That missed our marks, but beat predicting no change between like cases. A 4×4 k-mesh moved r²SCAN's formation energies of seven defects by up to 0.03 eV (about 1%) in a stack on Si that is 12 Å wide, and a Si vacancy's by 0.18 eV (about 5%) in one of 11 Å. The search for forms had one round unless the method says two, and it can miss a lower one, above all in a glass. After one round, a harder search put some charge over 0.1 eV lower in r²SCAN in 18 of 70 random defects, by 0.55 eV on average (19% of those formation energies) and up to 1.3. After two, a third round did so in 8 of 50 others, by 0.47 eV on average (23% of those formation energies) and up to 1.0. A state with fewer than two unpaired electrons had our DFT code's light search for lower electronic states, and its standard one lowered none of 180 such states. In 139 defects, VASP's r²SCAN levels on the same structures differed by 0.02 eV on average (0.8% of the first layer's HSE06 gap).", "notes": ["In HSE06 these atoms have left their sites in the clean stack, by up to 1.6 Å: in charge −2, O118. The energies and levels of such a charge include that rearrangement.", "In charge 0 the atoms ended in different forms in HSE06 and r²SCAN, so part of their difference is one of structure.", "The defect may have further levels in its own layer's wider gap, since a charge whose orbital lies in the bands of amorphous In₃GaZn₂O₈ can't be kept on it here.", "A level within about 1 eV of an edge of amorphous Al₂O₃ may be that of a carrier which the glass traps by itself, beside the defect.", "At a level outside the gap of amorphous In₃GaZn₂O₈, one of the two charges would in time give its carrier to those bands. It stays at the defect here, since this thin cell's gap is wider or its own atoms hold it.", "In the cell of twice the area, the stack rearranged far from the defect in charge 0, so that gives no check."], "conventions": "Edges, levels and orbitals count from each functional's own valence edge of amorphous In₃GaZn₂O₈, where that layer comes nearest to the defect. A formation energy has the Fermi level there, and exchanges atoms with O₂ molecules. Atoms keep their numbers in the clean stack. The near atoms' places count from the defect's centre, with z across the layers. Each is at its periodic image nearest that, so a bond may cross the cell's edge. An IAO charge is an atom's charge in our DFT code's intrinsic atomic orbitals. A distortion includes any shift of whole layers against each other, which so small a cell can exaggerate.", "band_edges_eV": {"HSE06": {"amorphous In₃GaZn₂O₈": {"valence": 0.0, "conduction": 2.26}, "amorphous Al₂O₃": {"valence": -0.44, "conduction": 5.0}}, "HISS": {"amorphous In₃GaZn₂O₈": {"valence": 0.0, "conduction": 3.19}, "amorphous Al₂O₃": {"valence": -0.54, "conduction": 5.97}}, "TASK": {"amorphous In₃GaZn₂O₈": {"valence": 0.0, "conduction": 2.07}, "amorphous Al₂O₃": {"valence": -0.57, "conduction": 5.55}}, "r²SCAN": {"amorphous In₃GaZn₂O₈": {"valence": 0.0, "conduction": 1.18}, "amorphous Al₂O₃": {"valence": -0.44, "conduction": 3.93}}}, "lowest held charges as the Fermi level rises through the gap of amorphous In₃GaZn₂O₈": {"HSE06": ["+1", "0", "−2"], "HISS": ["+2", "+1", "0", "−2"], "TASK": ["0", "−2"], "r²SCAN": ["0", "−2"]}, "charge_transition_levels": [{"charges": "+2/+1", "eV": {"HSE06": -0.06, "HISS": 0.41, "TASK": -1.44}, "against amorphous In₃GaZn₂O₈": {"under the valence edge": ["HSE06", "TASK"], "in the gap": ["HISS"]}, "in_HSE06": {"both_charges_can_be_the_lowest": true, "note": "The two charges differ in their bonds, so the distortion and any relaxation energy include that rebonding, which may have a barrier.", "from the edges of amorphous In₃GaZn₂O₈, eV": {"over_valence": -0.06, "under_conduction": 2.32}, "from the edges of amorphous Al₂O₃, eV": {"over_valence": 0.39, "under_conduction": 5.05}, "eV in a cell of twice the area": -0.02}}, {"charges": "+1/0", "eV": {"HSE06": 0.17, "HISS": 0.59, "TASK": -0.93, "r²SCAN": -0.7}, "against amorphous In₃GaZn₂O₈": {"in the gap": ["HSE06", "HISS"], "under the valence edge": ["TASK", "r²SCAN"]}, "in_HSE06": {"both_charges_can_be_the_lowest": true, "note": "The two charges differ in their bonds, so the distortion and any relaxation energy include that rebonding, which may have a barrier.", "from the edges of amorphous In₃GaZn₂O₈, eV": {"over_valence": 0.17, "under_conduction": 2.09}, "from the edges of amorphous Al₂O₃, eV": {"over_valence": 0.61, "under_conduction": 4.83}, "at the fixed atoms of charge +1": {"vertical_level_eV": 2.65, "relaxation_energy_eV": 2.48}}}, {"charges": "0/−1", "eV": {"HSE06": 1.66, "HISS": 2.14, "TASK": 0.59, "r²SCAN": 0.62}, "against amorphous In₃GaZn₂O₈": {"in the gap": ["HSE06", "HISS", "TASK", "r²SCAN"]}, "in_HSE06": {"both_charges_can_be_the_lowest": false, "note": "The two charges differ in their bonds, so the distortion and any relaxation energy include that rebonding, which may have a barrier.", "from the edges of amorphous In₃GaZn₂O₈, eV": {"over_valence": 1.66, "under_conduction": 0.6}, "from the edges of amorphous Al₂O₃, eV": {"over_valence": 2.11, "under_conduction": 3.33}}}, {"charges": "0/−2", "eV": {"HSE06": 1.44, "HISS": 1.95, "TASK": 0.45, "r²SCAN": 0.55}, "against amorphous In₃GaZn₂O₈": {"in the gap": ["HSE06", "HISS", "TASK", "r²SCAN"]}, "in_HSE06": {"both_charges_can_be_the_lowest": true, "note": "The two charges differ in their bonds, so the distortion and any relaxation energy include that rebonding, which may have a barrier.", "from the edges of amorphous In₃GaZn₂O₈, eV": {"over_valence": 1.44, "under_conduction": 0.82}, "from the edges of amorphous Al₂O₃, eV": {"over_valence": 1.88, "under_conduction": 3.55}}}, {"charges": "−1/−2", "eV": {"HSE06": 1.22, "HISS": 1.75, "TASK": 0.32, "r²SCAN": 0.49}, "against amorphous In₃GaZn₂O₈": {"in the gap": ["HSE06", "HISS", "TASK", "r²SCAN"]}, "in_HSE06": {"both_charges_can_be_the_lowest": false, "mass_weighted_distortion_angstrom_root_u": 7.4, "note": "The two charges differ in their bonds, so the distortion and any relaxation energy include that rebonding, which may have a barrier.", "from the edges of amorphous In₃GaZn₂O₈, eV": {"over_valence": 1.22, "under_conduction": 1.04}, "from the edges of amorphous Al₂O₃, eV": {"over_valence": 1.66, "under_conduction": 3.78}, "eV in a cell of twice the area": 1.32}}], "U = E(q+1) + E(q−1) − 2E(q), in eV, by q": {"+1": {"HSE06": 0.22, "HISS": 0.17, "TASK": 0.5}, "0": {"HSE06": 1.5, "HISS": 1.56, "TASK": 1.52, "r²SCAN": 1.32}, "−1": {"HSE06": -0.44, "HISS": -0.39, "TASK": -0.27, "r²SCAN": -0.13}}, "charge_states": [{"charge": "+2", "formation_energy_eV": {"HSE06": 1.0, "HISS": 0.06}, "in_HSE06": {"net_spin_moment_mu_B": 0, "atoms": [{"atom": "O271", "bonds_angstrom": {"O118": 1.381, "O120": 1.488, "Al173": 1.909}, "bond_angles_degrees": [66.4, 116.1, 133.5], "iao_charge": -0.03}, {"atom": "In28", "bonds_angstrom": {"O76": 2.029, "O114": 2.037, "O77": 2.078, "O214": 2.127}, "bond_angles_degrees": [88.9, 93.3, 98.4, 100.3, 124.4, 157.3], "iao_charge": 1.26, "iao_charge_in_the_clean_stack": 1.25}, {"atom": "O94", "bonds_angstrom": {"Al155": 1.778, "Al148": 1.829, "Zn49": 2.035}, "bond_angles_degrees": [95.0, 124.6, 137.1], "iao_charge": -1.01, "iao_charge_in_the_clean_stack": -0.95}, {"atom": "Zn55", "bonds_angstrom": {"O109": 1.935, "O136": 1.984, "O116": 2.116, "O65": 2.131}, "bond_angles_degrees": [85.7, 91.8, 96.8, 111.6, 112.2, 136.0], "iao_charge": 1.52, "iao_charge_in_the_clean_stack": 1.53}, {"atom": "O120", "bonds_angstrom": {"O271": 1.488, "Al173": 1.893, "Al155": 2.162}, "bond_angles_degrees": [67.5, 85.8, 104.8], "iao_charge": -0.48, "iao_charge_in_the_clean_stack": -1.04}, {"atom": "O118", "bonds_angstrom": {"O271": 1.381, "Al143": 1.949, "In27": 2.214}, "bond_angles_degrees": [89.0, 121.5, 143.6], "iao_charge": -0.37, "iao_charge_in_the_clean_stack": -0.87}, {"atom": "Al191", "bonds_angstrom": {"O255": 1.712, "O235": 1.728, "O86": 1.765, "O71": 1.824}, "bond_angles_degrees": [88.7, 92.0, 106.6, 111.6, 129.1, 129.5], "iao_charge": 1.37, "iao_charge_in_the_clean_stack": 1.36}, {"atom": "O124", "bonds_angstrom": {"Al173": 1.724, "Al155": 1.834, "Al190": 2.021}, "bond_angles_degrees": [102.0, 107.8, 149.9], "iao_charge": -0.89, "iao_charge_in_the_clean_stack": -0.89}], "new_bonds_angstrom": {"Ga15–O203": 2.21, "Zn55–O65": 2.13, "O71–Al191": 1.82, "O118–O271": 1.38, "O120–O271": 1.49, "O134–Al171": 2.12, "Al173–O271": 1.91}, "broken_bonds_angstrom": {"In28–O94": 3.07, "Zn55–O120": 2.34, "O118–Al191": 3.43, "O124–Al152": 2.61}, "largest_move_of_a_host_atom_angstrom": {"within 5 Å": 1.2, "beyond": 0.36}, "included_correction_for_periodic_images_eV": 0.24, "near_atoms_angstrom": {"O118": [0.06, -1.27, 1.01], "O271": [-0.96, -1.94, 0.36], "O73": [1.1, 2.14, -0.82], "O89": [2.57, 0.18, 0.68], "Al143": [1.93, -1.75, 0.73], "Al191": [0.66, -1.17, -2.37], "O86": [1.65, -1.93, -1.13], "In27": [-1.4, -0.58, 2.53], "O255": [0.62, 0.47, -2.88], "O235": [-0.93, -1.82, -2.21], "Al160": [2.6, 1.4, -0.59], "O257": [0.01, 0.85, 2.9], "O69": [-2.85, 0.53, 1.38], "Ga5": [1.86, 0.92, 2.47], "O269": [-3.12, -0.24, -1.39], "O123": [-1.94, 2.09, -2.0], "Al173": [-1.01, -3.19, -1.07], "Al175": [-0.92, 1.31, -3.2], "O120": [-1.2, -3.34, 0.81], "O136": [1.44, -3.57, 1.02], "O116": [-0.53, -2.36, 3.52], "O71": [1.91, -1.49, -3.66], "O124": [-2.65, -3.65, -1.31], "Zn55": [0.23, -4.06, 2.51], "Al155": [-3.3, -3.69, 0.4], "Al148": [-2.84, 4.18, 0.82], "O65": [1.98, -4.08, 3.72], "Al190": [-2.9, -4.03, -3.28], "O214": [-4.69, 3.64, 1.01], "O94": [-3.12, -5.13, 1.44], "O109": [-0.54, 5.3, 3.2], "O114": [3.61, 5.11, 1.69], "Zn49": [-2.52, 5.47, 3.34], "O76": [-5.43, 3.04, 3.88], "In28": [5.34, 4.62, 2.63], "O77": [4.97, -4.87, 4.01]}}, "change of HSE06's formation energy in a cell of twice the area, eV": -0.01}, {"charge": "+1", "formation_energy_eV": {"HSE06": 0.94, "HISS": 0.47, "r²SCAN": 1.68}, "in_HSE06": {"net_spin_moment_mu_B": 1, "atoms": [{"atom": "O271", "bonds_angstrom": {"O118": 1.308, "Al173": 2.09, "In27": 2.363}, "bond_angles_degrees": [78.2, 130.1, 144.3], "iao_charge": -0.17}, {"atom": "O118", "bonds_angstrom": {"O271": 1.308, "Al143": 1.926}, "bond_angles_degrees": [121.8], "iao_charge": -0.22, "iao_charge_in_the_clean_stack": -0.87}, {"atom": "In26", "bonds_angstrom": {"O93": 2.083, "O80": 2.098, "O69": 2.145, "O76": 2.215, "O87": 2.306, "O214": 2.367}, "iao_charge": 1.23, "iao_charge_in_the_clean_stack": 1.22}, {"atom": "O198", "bonds_angstrom": {"Zn51": 1.983, "In27": 2.051, "In4": 2.086}, "bond_angles_degrees": [97.1, 126.6, 134.1], "iao_charge": -0.95, "iao_charge_in_the_clean_stack": -0.96}, {"atom": "Al191", "bonds_angstrom": {"O255": 1.722, "O235": 1.724, "O86": 1.763, "O71": 1.841}, "bond_angles_degrees": [87.3, 90.6, 108.1, 111.3, 126.7, 133.8], "iao_charge": 1.36, "iao_charge_in_the_clean_stack": 1.36}, {"atom": "O124", "bonds_angstrom": {"Al173": 1.762, "Al190": 1.909, "Al155": 1.926}, "bond_angles_degrees": [89.8, 115.3, 150.5], "iao_charge": -0.9, "iao_charge_in_the_clean_stack": -0.89}, {"atom": "Al152", "bonds_angstrom": {"O201": 1.723, "O197": 1.779, "O267": 1.78, "O99": 1.805}, "bond_angles_degrees": [104.5, 106.8, 107.2, 108.2, 112.6, 116.8], "iao_charge": 1.35, "iao_charge_in_the_clean_stack": 1.33}, {"atom": "Al187", "bonds_angstrom": {"O99": 1.772, "O251": 1.782, "O92": 1.783, "O97": 1.897}, "bond_angles_degrees": [85.0, 91.8, 113.9, 114.2, 117.4, 125.5], "iao_charge": 1.35, "iao_charge_in_the_clean_stack": 1.33}], "new_bonds_angstrom": {"Ga15–O203": 2.29, "In26–O214": 2.37, "In27–O271": 2.36, "O71–Al191": 1.84, "O118–O271": 1.31, "O134–Al171": 2.13, "Al173–O271": 2.09}, "broken_bonds_angstrom": {"In26–O198": 3.39, "O118–Al191": 3.14, "O124–Al152": 2.59, "Al187–O249": 2.5}, "largest_move_of_a_host_atom_angstrom": {"within 5 Å": 1.21, "beyond": 0.36}, "hirshfeld_spins": {"O271": 0.48, "O118": 0.41}, "hyperfine_couplings_MHz": [{"atom": "O271", "isotope": "O-17", "isotropic": -53.3, "principal_values": [-240.7, 38.5, 42.5]}, {"atom": "O118", "isotope": "O-17", "isotropic": -43.3, "principal_values": [-202.9, 34.9, 38.1]}, {"atom": "O120", "isotope": "O-17", "isotropic": -5.1, "principal_values": [-17.9, 1.2, 1.2]}, {"atom": "O96", "isotope": "O-17", "isotropic": -4.6, "principal_values": [-11.5, -1.2, -1.2]}], "localised_orbitals": [{"eV": 1.88, "spin": "down", "filling": 0.0, "share_on_the_near_atoms": 0.96, "largest_shares": {"O271": 0.46, "O118": 0.41}}], "included_correction_for_periodic_images_eV": 0.07, "near_atoms_angstrom": {"O118": [0.27, -0.91, 0.73], "O271": [-0.81, -1.56, 0.41], "O73": [1.12, 2.14, -0.85], "O89": [2.64, 0.18, 0.68], "Al191": [0.66, -1.23, -2.36], "Al143": [2.01, -1.74, 0.69], "O86": [1.74, -1.95, -1.16], "In27": [-1.44, -0.59, 2.47], "O235": [-0.93, -1.84, -2.09], "O255": [0.62, 0.42, -2.85], "O257": [-0.02, 0.84, 2.88], "Al160": [2.61, 1.4, -0.6], "Ga5": [1.86, 0.89, 2.48], "O69": [-2.97, 0.47, 1.47], "O269": [-3.12, -0.24, -1.36], "O123": [-1.94, 2.09, -1.96], "Al173": [-1.06, -3.22, -0.84], "Al175": [-0.9, 1.29, -3.15], "O71": [1.92, -1.5, -3.68], "O92": [3.7, -2.53, 0.79], "O124": [-2.7, -3.58, -1.37], "O198": [-2.75, -0.98, 4.0], "O80": [-2.54, 3.43, 2.55], "Al155": [-3.24, -3.82, 0.47], "In26": [-3.97, 1.91, 2.71], "O251": [4.38, -2.03, -2.08], "Zn51": [-3.86, -2.31, 3.04], "O97": [-5.43, -0.94, -0.18], "Al187": [4.91, -2.69, -0.51], "O197": [-3.11, 4.61, -0.91], "O214": [-4.61, 3.4, 0.99], "O93": [5.21, 0.92, 2.45], "Al190": [-2.89, -4.0, -3.22], "O87": [-3.32, 2.03, 4.92], "O99": [-4.97, -4.05, -0.29], "In4": [-3.23, 0.01, 5.78], "O267": [5.05, 4.5, -1.32], "O201": [-4.43, -4.82, -2.98], "Al152": [-4.53, -5.42, -1.37], "O76": [-5.42, 3.19, 3.79]}}, "change of HSE06's formation energy in a cell of twice the area, eV": 0.03, "higher_forms_without_the_electronic_search": {"r²SCAN": [{"eV_higher": 0.23, "net_spin_moment_mu_B": 1, "new_bonds_angstrom": {"Ga15–O203": 2.24, "Ga16–O198": 2.28, "In26–O214": 2.36, "In27–O271": 2.17, "O71–Al191": 1.85, "O118–Al173": 2.1, "O118–O271": 1.34, "O134–Al171": 2.22}, "broken_bonds_angstrom": {"In26–O198": 3.43, "In27–O118": 2.81, "O118–Al191": 2.86, "O124–Al152": 2.63, "Al187–O249": 2.48}}]}}, {"charge": "0", "formation_energy_eV": {"HSE06": 1.11, "HISS": 1.06, "r²SCAN": 0.99}, "in_HSE06": {"net_spin_moment_mu_B": 0, "atoms": [{"atom": "O271", "bonds_angstrom": {"O118": 1.473, "Al191": 1.769}, "bond_angles_degrees": [92.3], "iao_charge": -0.47}, {"atom": "In26", "bonds_angstrom": {"O93": 2.076, "O80": 2.099, "O69": 2.13, "O76": 2.234, "O87": 2.313, "O214": 2.375}, "iao_charge": 1.23, "iao_charge_in_the_clean_stack": 1.22}, {"atom": "O198", "bonds_angstrom": {"Zn51": 1.954, "In4": 2.103, "In27": 2.104}, "bond_angles_degrees": [95.1, 121.2, 140.9], "iao_charge": -0.96, "iao_charge_in_the_clean_stack": -0.96}, {"atom": "O118", "bonds_angstrom": {"O271": 1.473, "Al143": 1.915, "In27": 2.143}, "bond_angles_degrees": [96.4, 105.1, 133.3], "iao_charge": -0.46, "iao_charge_in_the_clean_stack": -0.87}, {"atom": "Al191", "bonds_angstrom": {"O255": 1.742, "O235": 1.76, "O86": 1.768, "O271": 1.769}, "bond_angles_degrees": [102.7, 106.2, 108.6, 109.4, 110.1, 118.9], "iao_charge": 1.35, "iao_charge_in_the_clean_stack": 1.36}], "new_bonds_angstrom": {"In26–O214": 2.38, "O118–O271": 1.47, "Al191–O271": 1.77}, "broken_bonds_angstrom": {"In26–O198": 3.33, "O118–Al191": 2.35}, "largest_move_of_a_host_atom_angstrom": {"within 5 Å": 0.61, "beyond": 0.34}, "localised_orbitals": [{"eV": -0.37, "spin": "both", "filling": 1.0, "share_on_the_near_atoms": 0.47, "largest_shares": {"O271": 0.21, "O118": 0.12, "O207": 0.1, "O73": 0.06}}], "included_correction_for_periodic_images_eV": 0.0, "near_atoms_angstrom": {"O271": [0.0, 0.0, 0.0], "O118": [0.04, -1.25, 0.78], "Al191": [0.34, -0.85, -1.51], "Al143": [1.89, -1.75, 0.81], "O73": [1.21, 2.25, -0.96], "In27": [-1.34, -0.63, 2.3], "O86": [1.7, -1.89, -1.08], "O89": [2.65, 0.24, 0.76], "O235": [-1.06, -1.87, -1.83], "O255": [0.54, 0.31, -2.8], "O257": [0.01, 0.85, 2.87], "Al160": [2.64, 1.43, -0.57], "Ga5": [1.88, 0.92, 2.46], "O69": [-2.95, 0.51, 1.43], "O123": [-1.95, 2.04, -1.99], "O269": [-3.19, -0.23, -1.38], "Al175": [-0.92, 1.24, -3.19], "O198": [-2.62, -0.9, 3.94], "O80": [-2.52, 3.44, 2.54], "In26": [-3.93, 1.9, 2.71], "Zn51": [-3.81, -2.15, 3.03], "O214": [-4.6, 3.43, 1.02], "O93": [5.27, 0.89, 2.47], "O87": [-3.29, 2.07, 4.92], "In4": [-3.19, 0.04, 5.74], "O76": [-5.4, 3.19, 3.79]}}, "higher_forms_without_the_electronic_search": {"r²SCAN": [{"eV_higher": 0.26, "net_spin_moment_mu_B": 0, "new_bonds_angstrom": {"Ga15–O203": 2.29, "Ga16–O198": 2.29, "In26–O214": 2.36, "In27–O271": 2.15, "O118–O271": 1.5, "Al173–O271": 2.0}, "broken_bonds_angstrom": {"In26–O198": 3.38, "In27–O118": 2.68, "O124–Al152": 2.57}}, {"eV_higher": 0.39, "net_spin_moment_mu_B": 0, "new_bonds_angstrom": {"In27–O271": 2.26, "O120–O271": 1.51, "Al173–O271": 1.77}, "broken_bonds_angstrom": {"O124–Al152": 2.43}}, {"eV_higher": 0.71, "net_spin_moment_mu_B": 0, "new_bonds_angstrom": {"O136–O271": 1.46, "Al167–O200": 2.14, "Al173–O271": 1.94, "Al185–O236": 1.98, "Al185–O271": 1.86}, "broken_bonds_angstrom": {"O97–Al187": 2.52, "O136–Al185": 3.01, "Al141–O219": 2.59, "Al159–O249": 2.6, "Al184–O200": 2.64}}, {"eV_higher": 1.05, "net_spin_moment_mu_B": 0, "new_bonds_angstrom": {"Ga16–O198": 2.21, "In26–O214": 2.34, "In27–O271": 2.08, "O71–Al191": 1.88, "O118–Al173": 1.97, "O118–O271": 1.49}, "broken_bonds_angstrom": {"In26–O198": 3.45, "In27–O118": 2.61, "O118–Al191": 2.94, "O124–Al152": 2.72}}]}}, {"charge": "−1", "formation_energy_eV": {"HSE06": 2.78, "HISS": 3.2, "r²SCAN": 1.61}, "in_HSE06": {"net_spin_moment_mu_B": 1, "atoms": [{"atom": "O271", "bonds_angstrom": {"Al143": 1.847, "Al191": 1.926, "In27": 2.082}, "bond_angles_degrees": [94.1, 127.5, 130.2], "iao_charge": -0.84}, {"atom": "O118", "bonds_angstrom": {"Al191": 1.814, "Al160": 1.896}, "bond_angles_degrees": [111.8], "iao_charge": -0.54, "iao_charge_in_the_clean_stack": -0.87}, {"atom": "In27", "bonds_angstrom": {"O271": 2.082, "O257": 2.103, "O69": 2.151, "O198": 2.236, "O116": 2.259}, "iao_charge": 1.22, "iao_charge_in_the_clean_stack": 1.23}, {"atom": "O89", "bonds_angstrom": {"Al160": 1.819, "Ga5": 1.895, "In9": 2.145}, "bond_angles_degrees": [102.3, 111.3, 144.2], "iao_charge": -0.82, "iao_charge_in_the_clean_stack": -0.82}, {"atom": "Al143", "bonds_angstrom": {"O136": 1.839, "O271": 1.847, "O96": 1.862, "O86": 1.895, "O92": 1.935}, "iao_charge": 1.22, "iao_charge_in_the_clean_stack": 1.23}, {"atom": "O124", "bonds_angstrom": {"Al173": 1.764, "Al190": 1.905, "Al155": 1.939}, "bond_angles_degrees": [88.8, 114.7, 155.9], "iao_charge": -0.9, "iao_charge_in_the_clean_stack": -0.89}, {"atom": "Al152", "bonds_angstrom": {"O201": 1.733, "O197": 1.785, "O267": 1.791, "O99": 1.819}, "bond_angles_degrees": [102.9, 103.4, 106.2, 108.9, 114.5, 118.9], "iao_charge": 1.34, "iao_charge_in_the_clean_stack": 1.33}, {"atom": "Al151", "bonds_angstrom": {"O236": 1.786, "O217": 1.791, "O73": 1.875, "O139": 1.9, "O125": 1.906}, "iao_charge": 1.32, "iao_charge_in_the_clean_stack": 1.32}], "new_bonds_angstrom": {"In27–O271": 2.08, "O73–Al151": 1.88, "O118–Al160": 1.9, "O139–Al141": 2.19, "Al143–O271": 1.85, "Al191–O271": 1.93}, "broken_bonds_angstrom": {"In27–O118": 3.33, "O89–Al143": 2.58, "O118–Al143": 3.08, "O124–Al152": 2.45, "Al151–O233": 2.65}, "largest_move_of_a_host_atom_angstrom": {"within 5 Å": 1.91, "beyond": 0.48}, "hirshfeld_spins": {"O118": 0.71, "O73": 0.13}, "hyperfine_couplings_MHz": [{"atom": "O118", "isotope": "O-17", "isotropic": -49.5, "principal_values": [-297.1, 73.7, 74.9]}, {"atom": "O73", "isotope": "O-17", "isotropic": -48.7, "principal_values": [-98.6, -23.8, -23.8]}, {"atom": "O271", "isotope": "O-17", "isotropic": -23.5, "principal_values": [-60.6, -5.2, -4.6]}, {"atom": "Al191", "isotope": "Al-27", "isotropic": -28.3, "principal_values": [-29.8, -29.6, -25.6]}], "included_correction_for_periodic_images_eV": 0.01, "near_atoms_angstrom": {"O118": [0.7, 0.74, -0.2], "Al191": [0.35, -0.76, -1.17], "O271": [0.07, -1.37, 0.64], "In27": [-1.23, -0.67, 2.11], "O235": [-1.05, -1.73, -1.72], "O255": [0.52, 0.25, -2.7], "Al143": [1.82, -1.92, 0.85], "O86": [1.75, -1.91, -1.04], "Al160": [2.45, 1.39, -0.54], "O257": [0.05, 0.83, 2.85], "O89": [2.91, 0.41, 0.92], "O69": [-2.79, 0.52, 1.23], "O73": [1.28, 2.53, -1.35], "Ga5": [1.92, 0.94, 2.45], "O123": [-1.96, 2.05, -2.0], "Al175": [-0.91, 1.19, -3.14], "O96": [2.16, -1.19, 2.53], "O269": [-3.23, -0.22, -1.43], "Al173": [-1.12, -3.28, -0.84], "O136": [1.39, -3.7, 1.1], "O116": [-0.51, -2.38, 3.4], "O92": [3.63, -2.6, 0.89], "Al151": [1.08, 3.24, -3.08], "O198": [-2.76, -0.44, 3.72], "O139": [-0.31, 4.21, -2.21], "O124": [-2.74, -3.73, -1.37], "O125": [-0.34, 2.52, -4.12], "In9": [4.44, -0.82, 1.78], "O217": [2.16, 2.08, -3.91], "Al155": [-3.29, -3.79, 0.49], "O197": [-3.13, 4.56, -0.92], "O236": [2.27, 4.55, -2.85], "Al190": [-2.91, -4.03, -3.24], "O99": [-5.01, -4.06, -0.25], "O267": [5.04, 4.52, -1.36], "Al152": [-4.52, -5.41, -1.37], "O201": [-4.48, -4.81, -3.0]}}, "change of HSE06's formation energy in a cell of twice the area, eV": -0.06, "higher_forms_without_the_electronic_search": {"r²SCAN": [{"eV_higher": 0.16, "net_spin_moment_mu_B": 1, "new_bonds_angstrom": {"In27–O271": 2.14, "O73–Al151": 1.91, "O86–Al185": 2.25, "O118–Al160": 1.84, "O139–Al141": 2.17, "Al143–O271": 1.98, "Al173–O271": 2.07, "Al191–O271": 1.97}, "broken_bonds_angstrom": {"In27–O118": 3.45, "O89–Al143": 3.0, "O124–Al152": 2.53, "Al151–O233": 2.7}}, {"eV_higher": 0.53, "net_spin_moment_mu_B": 1, "new_bonds_angstrom": {"In27–O271": 2.16, "Al143–O271": 1.91, "Al173–O271": 1.97, "Al191–O271": 2.23}, "broken_bonds_angstrom": {"O89–Al143": 2.69, "O118–Al143": 2.93, "O124–Al152": 2.56}}, {"eV_higher": 0.62, "net_spin_moment_mu_B": 1, "new_bonds_angstrom": {"In27–O271": 2.19, "Al170–O271": 1.88, "Al173–O271": 1.92}}]}}, {"charge": "−2", "formation_energy_eV": {"HSE06": 4.0, "HISS": 4.95, "r²SCAN": 2.1}, "in_HSE06": {"net_spin_moment_mu_B": 0, "atoms": [{"atom": "O271", "bonds_angstrom": {"Al173": 1.992, "Al143": 1.995, "Al191": 2.018, "In27": 2.117}, "bond_angles_degrees": [78.5, 87.3, 109.6, 118.1, 126.2, 126.6], "iao_charge": -0.84}, {"atom": "In27", "bonds_angstrom": {"O271": 2.117, "O257": 2.126, "O69": 2.138, "O116": 2.237, "O198": 2.265}, "iao_charge": 1.21, "iao_charge_in_the_clean_stack": 1.23}, {"atom": "O118", "bonds_angstrom": {"Al191": 1.785, "Al160": 1.81, "Al143": 1.937}, "bond_angles_degrees": [85.9, 122.7, 132.0], "iao_charge": -0.9, "iao_charge_in_the_clean_stack": -0.87}, {"atom": "O89", "bonds_angstrom": {"Ga5": 1.854, "Al160": 1.898, "In9": 2.08}, "bond_angles_degrees": [104.1, 107.1, 131.9], "iao_charge": -0.83, "iao_charge_in_the_clean_stack": -0.82}, {"atom": "Al143", "bonds_angstrom": {"O96": 1.856, "O136": 1.907, "O86": 1.92, "O118": 1.937, "O271": 1.995, "O92": 2.016}, "iao_charge": 1.22, "iao_charge_in_the_clean_stack": 1.23}, {"atom": "O124", "bonds_angstrom": {"Al173": 1.82, "Al190": 1.885, "Al155": 1.925}, "bond_angles_degrees": [87.9, 117.3, 152.1], "iao_charge": -0.9, "iao_charge_in_the_clean_stack": -0.89}, {"atom": "Al152", "bonds_angstrom": {"O201": 1.732, "O267": 1.765, "O197": 1.78, "O99": 1.815}, "bond_angles_degrees": [103.6, 104.5, 105.5, 108.7, 114.9, 118.1], "iao_charge": 1.34, "iao_charge_in_the_clean_stack": 1.33}, {"atom": "Al151", "bonds_angstrom": {"O236": 1.784, "O217": 1.794, "O73": 1.892, "O139": 1.894, "O125": 1.931}, "iao_charge": 1.32, "iao_charge_in_the_clean_stack": 1.32}], "new_bonds_angstrom": {"In27–O271": 2.12, "O73–Al151": 1.89, "O86–Al185": 2.14, "O118–Al160": 1.81, "O139–Al141": 2.18, "Al143–O271": 1.99, "Al173–O271": 1.99, "Al191–O271": 2.02}, "broken_bonds_angstrom": {"In27–O118": 3.4, "O89–Al143": 3.13, "O124–Al152": 2.52, "Al151–O233": 2.78}, "largest_move_of_a_host_atom_angstrom": {"within 5 Å": 1.62, "beyond": 0.62}, "included_correction_for_periodic_images_eV": 0.24, "near_atoms_angstrom": {"O118": [1.37, -0.03, -0.04], "Al191": [0.4, -0.89, -1.27], "O271": [-0.28, -1.73, 0.44], "In27": [-1.21, -0.72, 2.05], "Al143": [1.69, -1.78, 0.73], "O255": [0.56, 0.26, -2.65], "O235": [-1.02, -1.76, -1.91], "Al160": [2.49, 1.33, -0.46], "O257": [0.03, 0.85, 2.78], "O73": [1.19, 2.45, -1.21], "O86": [1.65, -2.27, -1.13], "O69": [-2.74, 0.51, 1.21], "Ga5": [1.95, 1.02, 2.43], "O96": [2.04, -1.07, 2.4], "Al173": [-1.1, -3.14, -0.69], "Al175": [-0.9, 1.17, -3.1], "O123": [-1.95, 2.05, -1.97], "O269": [-3.19, -0.22, -1.43], "O89": [3.31, 0.86, 1.18], "O136": [1.38, -3.62, 1.1], "O116": [-0.5, -2.39, 3.37], "O92": [3.58, -2.49, 0.82], "Al151": [1.1, 3.16, -2.96], "O198": [-2.7, -0.46, 3.73], "O124": [-2.75, -3.61, -1.32], "O139": [-0.3, 4.19, -2.21], "O125": [-0.31, 2.49, -4.1], "In9": [4.45, -0.79, 1.74], "O217": [2.19, 2.04, -3.85], "Al155": [-3.31, -3.81, 0.51], "O197": [-3.13, 4.6, -0.91], "O236": [2.28, 4.49, -2.85], "Al190": [-2.89, -3.99, -3.16], "O99": [-5.02, -4.06, -0.23], "O267": [5.09, 4.51, -1.4], "Al152": [-4.53, -5.4, -1.37], "O201": [-4.47, -4.76, -2.98]}}, "change of HSE06's formation energy in a cell of twice the area, eV": 0.04, "higher_forms_without_the_electronic_search": {"r²SCAN": [{"eV_higher": 1.19, "net_spin_moment_mu_B": 0, "new_bonds_angstrom": {"In27–O271": 2.12, "Al170–O271": 1.83, "Al173–O271": 1.83}, "broken_bonds_angstrom": {"In26–O76": 2.73, "In27–O198": 2.62, "O124–Al155": 2.64}}]}}], "to_add_to_HSE06's_formation_energies_eV": {"with O from amorphous Al₂O₃ that is in equilibrium with the element Al": 5.0}, "charges_tried_and_not_held": {"r²SCAN": {"+2": "a hole lay in the stack's own filled states, wholly or in part"}}, "agreement_of_the_functionals": {"formation_energies_of_one_sign": "5 of 5"}, "run_times": ["r²SCAN relaxation in our DFT code, 31 runs (270 to 271 atoms): 64 to 1,186 s each on 16 vCPUs (AMD EPYC, AMD EPYC 9755, Intel Xeon, Intel Xeon 6975P-C).", "search of the defect's forms with the learned potential PET-MAD, 2 runs (271 atoms): 299 to 325 s each on 16 vCPUs (Intel Xeon).", "r²SCAN single point with a search for lower states in our DFT code, 6 runs (270 to 271 atoms): 129 to 304 s each on 16 vCPUs (AMD EPYC, Intel Xeon).", "r²SCAN rough single points on the proposed forms in our DFT code, 5 runs (271 atoms): 98 to 446 s each on 16 vCPUs (AMD EPYC 9755, AMD EPYC 9R45, Intel Xeon, Intel Xeon 6975P-C).", "relaxations with a learned potential, and not DFT, 7 runs (271 atoms): 9 to 30 s each on one shared H100.", "HSE06 relaxation in our DFT code, 2 runs (270 to 540 atoms): 25 to 32 s each on one H200.", "HSE06 single point with a search for lower states in our DFT code, 6 runs (270 to 271 atoms): 598 to 1,907 s each on 32 vCPUs (AMD EPYC, Intel Xeon).", "HSE06 relaxation in our DFT code, 3 runs (271 atoms): 699 to 1,825 s each on 32 vCPUs (AMD EPYC, Intel Xeon).", "HSE06 relaxation in our DFT code, 4 runs (271 atoms): 402 to 3,816 s each on 16 vCPUs (AMD EPYC, Intel Xeon).", "HISS single point with a search for lower states in our DFT code, 5 runs (271 atoms): 54 to 59 s each on one H100.", "HISS single point with a search for lower states in our DFT code (270 atoms): 909 s on 32 vCPUs (Intel Xeon).", "TASK single point with a search for lower states in our DFT code, 5 runs (271 atoms): 12 to 15 s each on one H100.", "TASK single point with a search for lower states in our DFT code (270 atoms): 136 s on 16 vCPUs (AMD EPYC).", "HSE06 single point with a search for lower states in our DFT code (271 atoms): 104 s on one H100.", "r²SCAN relaxation in our DFT code (270 atoms): 17 s on one H100.", "HSE06 relaxation in our DFT code, 5 runs (541 atoms): 45 to 135 s each on one H100."]}